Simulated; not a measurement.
{"formula": "Sr2IrPdIn4", "space_group": "Amm2", "property": "relaxed structure and formation energy", "method": {"name": "r²SCAN", "program": "dft", "known_error": "On alloys and other crystals with few anions or none in our tests, it missed measured formation enthalpies by 0.05 eV per atom and volumes by 1.5% on average. Its competing phases and elements may have used any of our builds. Put on one zero, their energies agreed within 0.13 meV per atom in nine of ten, but about one magnetic run in fifty ended in another state."}, "notes": ["A learned potential took the relaxation's first steps, and DFT finished it. No distortion of lower symmetry was looked for, except any that an order of spins or orbitals brings, so the crystal may be unstable against one.", "The values with spin–orbit coupling rest on a further run, with no atom moved. All the others leave it out.", "The hull is built from a list of measured and predicted phases of these elements, in the same method. Most of those were relaxed by a learned potential and then loosely by DFT, which in a few left the potential's cell as it was.", "In our tests the cohesive energies of 22 transition metals missed by 0.4 eV per atom on average, and a compound carries its elements' errors in proportion.", "The states at the Fermi level are averaged over about 0.1 eV.", "A label such as Sr1 counts that element's sites, in the structure's order.", "Our list of phases has no other structure of this formula, so none was compared."], "structure": {"cell": {"a": 7.949, "b": 4.485, "c": 10.986}, "sites": [["Sr", "2a", 0, 0, 0], ["Sr", "2b", 0.5, 0, 0.1179], ["Ir", "2a", 0, 0, 0.2779], ["Pd", "2b", 0.5, 0, 0.8403], ["In", "4c", 0.1926, 0, 0.7161], ["In", "4c", 0.3021, 0, 0.4034]], "relaxed_in": "r²SCAN", "before_relaxation": {"source": "a calculated one from the Open Quantum Materials Database", "space_group": "Amm2", "cell": {"a": 8.021, "b": 4.503, "c": 10.985}, "sites": [["Sr", "2a", 0, 0, 0], ["Sr", "2b", 0.5, 0, 0.1239], ["Ir", "2a", 0, 0, 0.2808], ["Pd", "2b", 0.5, 0, 0.8439], ["In", "4c", 0.1929, 0, 0.7149], ["In", "4c", 0.3011, 0, 0.4105]]}}, "values": {"formation_energy_eV_per_atom": -0.61, "energy_above_hull_meV_per_atom": 1, "cohesive_energy_eV_per_atom": 3.66, "band_gap_eV": 0.0, "states_at_fermi_level_per_eV_per_atom": 0.42, "unenhanced_sommerfeld_coefficient_mJ_per_K2_per_mol_of_atoms": 1.0, "density_g_per_cm3": 7.91, "volume_Å3_per_atom": 24.48, "magnetic_order": "none", "formation_energy_with_spin_orbit_eV_per_atom": -0.605, "band_gap_with_spin_orbit_eV": 0.0, "states_at_fermi_level_with_spin_orbit_per_eV_per_atom": 0.43, "dimensions_of_bonding": 3, "is_polar": true, "nearest_neighbours_Å": {"Ir–In": 2.77, "Pd–In": 2.8, "Sr–Ir": 3.05, "Sr–Pd": 3.05}, "neighbours": {"Sr1": "3 Ir (1 at 3.05 and 2 at 3.31 Å) and 10 In (4 at 3.45, 2 at 3.47 and 4 at 3.61 Å)", "Sr2": "3 Pd (1 at 3.05 and 2 at 3.32 Å) and 10 In (4 at 3.49, 2 at 3.51 and 4 at 3.61 Å)", "Ir": "6 In (2 at 2.77 and 4 at 2.80 Å) and 3 Sr (1 at 3.05 and 2 at 3.31 Å)", "Pd": "6 In (2 at 2.80 and 4 at 2.83 Å) and 3 Sr (1 at 3.05 and 2 at 3.32 Å)", "In1": "2 Ir at 2.80 Å, 1 Pd at 2.80 Å, 4 In (1 at 3.06, 2 at 3.16 and 1 at 3.54 Å) and 5 Sr (1 at 3.47, 2 at 3.49 and 2 at 3.61 Å)", "In2": "1 Ir at 2.77 Å, 2 Pd at 2.83 Å, 4 In (1 at 3.15, 2 at 3.16 and 1 at 3.54 Å) and 5 Sr (2 at 3.45, 1 at 3.51 and 2 at 3.61 Å)"}, "lowest_mixture_of_other_formulas": [{"formula": "SrIrIn2", "space_group": "Cmcm", "share_of_atoms": 0.5, "formation_energy_eV_per_atom": -0.525, "structure_is_from": "the Materials Project"}, {"formula": "SrPdIn2", "space_group": "Cmcm", "share_of_atoms": 0.5, "formation_energy_eV_per_atom": -0.697, "structure_is_from": "the Materials Project"}], "energy_above_that_mixture_meV_per_atom": 1}, "notes_on_the_results": {"notes": ["The formation energy is relative to fcc Sr (ferromagnetic in r²SCAN, unlike the real metal; the moments lower that metal by about 8 meV per Sr atom), fcc Ir, fcc Pd (ferromagnetic in r²SCAN, unlike the real metal; the moments lower that metal by about 10 meV per Pd atom) and tetragonal In.", "No lower state came from starting with parallel or opposed spins."]}, "run_times": {"relaxation_and_ground_state": ["The learned potential PET-MAD, first guess at the structure, which DFT may not use (8 atoms): 14 s on 4 vCPUs (AMD EPYC).", "r²SCAN single point, 5 runs (8 atoms): from 14 s (192 k-points, light settings) to 40 s (480 k-points) on 4 vCPUs (AMD EPYC), summing to 2.0 min.", "r²SCAN single point, 4 runs (16 atoms, 96 k-points, spin-polarised, light settings): 23 to 25 s each on 16 vCPUs (AMD EPYC), summing to 95 s.", "r²SCAN relaxation, 2 runs (8 atoms): 25 s (240 k-points, 7 steps) and 27 s (480 k-points, 6 steps) on 16 vCPUs (AMD EPYC).", "r²SCAN single point with band energies (8 atoms, 240 k-points, bands at 217 k-points): 22 s on 16 vCPUs (AMD EPYC).", "r²SCAN single point with density of states (8 atoms, 108 k-points, 864-point k-mesh for the density of states): 14 s on 16 vCPUs (AMD EPYC).", "r²SCAN+SOC single point with density of states (8 atoms, 108 k-points, 864-point k-mesh for the density of states): 35 s on 16 vCPUs (AMD EPYC).", "Together these used 67 vCPU-minutes."]}}